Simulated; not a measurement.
{"formula": "Na2P2S6", "space_group": "P2_1/m", "property": "elastic stiffness", "method": {"name": "r²SCAN, from the stresses under strains of about 1% with the atoms relaxed, at 0 K", "program": "dft", "known_error": "In our tests of r²SCAN on semiconductors and insulators without moments, the bulk modulus was typically 6% from the measured one (167 crystals), and the shear modulus 4%, mostly too high (57)."}, "notes": ["The constants are the independent ones, in Voigt's notation, with x along a and y in the plane of a and b.", "The first three moduli are a polycrystal's, as Hill's means of Reuss's and Voigt's bounds, and they give the sound speeds and the Debye temperature. The hydrostatic bulk modulus is a single crystal's, in the limit of zero pressure. The minimum conductivity is Cahill's estimate of what vibrations alone would carry in the same solid fully disordered, at high temperature, and isn't the crystal's.", "An elastically stable crystal can still have unstable vibrations.", "The remaining notes are on the crystal's structure and ground state.", "The gap in r²SCAN is typically 20 to 30% too narrow, by our tests."], "caution": "Some of these results are doubtful; see the notes after them.", "structure": {"cell": {"a": 6.742, "b": 7.89, "c": 9.062, "beta": 91.44}, "sites": [["Na", "4f", 0.1949, 0.0155, 0.3011], ["P", "2e", 0.7155, 0.25, 0.3754], ["P", "2e", 0.8344, 0.25, 0.0688], ["S", "2e", 0.1277, 0.25, 0.0571], ["S", "2e", 0.4578, 0.25, 0.4754], ["S", "2e", 0.6695, 0.25, 0.8871], ["S", "2e", 0.9554, 0.25, 0.5095], ["S", "4f", 0.2639, 0.5529, 0.7836]], "relaxed_in": "r²SCAN", "starting_structure": "a calculated one from the Materials Project"}, "values": {"bulk_modulus_GPa": 13.0, "shear_modulus_GPa": 5.4, "young_modulus_GPa": 14.3, "poisson_ratio": 0.32, "elastically_stable": true, "elastic_constants_GPa": {"C11": 30.3, "C12": 4.2, "C13": 3.8, "C22": 22.0, "C23": 9.6, "C33": 30.7, "C44": 7.6, "C55": 2.3, "C66": 3.9, "C15": 1.9, "C25": 1.4, "C35": -3.5, "C46": 0.5}, "density_g_per_cm3": 2.07, "hydrostatic_bulk_modulus_GPa": 12.8, "bulk_modulus_bounds_GPa": [12.8, 13.1], "shear_modulus_bounds_GPa": [3.7, 7.1], "universal_anisotropy_index": 4.6, "bulk_over_shear_modulus": 2.39, "young_moduli_along_x_y_z_GPa": [27.0, 15.7, 18.0], "linear_compressibilities_along_x_y_z_per_TPa": [27.4, 34.3, 16.3], "longitudinal_sound_speed_km_per_s": 3.13, "transverse_sound_speed_km_per_s": 1.62, "mean_sound_speed_km_per_s": 1.81, "debye_temperature_K": 187, "minimum_lattice_thermal_conductivity_W_per_m_K": 0.42}, "ground_state": {"method": "r²SCAN", "program": "dft", "energy_above_hull_meV_per_atom": 0, "magnetic_order": "none"}, "notes_on_the_results": {"notes": ["The crystal is so anisotropic that its polycrystal's shear modulus, and what follows from that, is only a rough guide."]}, "run_times": {"this_property": ["r²SCAN relaxation in a fixed cell for the elastic constants, 9 runs (20 atoms, 54 k-points): from 14 s (3 steps) to 50 s (6 steps) on 16 vCPUs (AMD EPYC), summing to 4.4 min."]}}